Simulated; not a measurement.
{"formula": "CeTa3O9", "space_group": "C2/m", "property": "relaxed structure and formation energy", "method": {"name": "r²SCAN+U (U = 1 eV on Ce)", "program": "dft", "known_error": "On oxides and halides of Ce and uranium in our tests, it missed measured formation enthalpies by 0.04 eV per atom on average."}, "notes": ["A learned potential took the relaxation's first steps, and DFT finished it. No distortion of lower symmetry was looked for, except any that an order of spins or orbitals brings, so the crystal may be unstable against one.", "The values with spin–orbit coupling rest on a further run, with no atom moved and the spins started along c. All the others leave it out.", "The hull is built from a list of measured and predicted phases of these elements, in the same method. Most of those were relaxed by a learned potential and then loosely by DFT, which in a few left the potential's cell as it was.", "The energies of the metals with a U, and of O₂, F₂ and Cl₂, each have a shift that is fitted to measured formation enthalpies.", "A label such as Ta1 counts that element's sites, in the structure's order.", "The formation energy is relative to Ce's fitted energy, bcc Ta and O₂'s fitted energy.", "A real form can lie above another if it is made at high pressure or temperature. DFT can also misrank two forms, as r²SCAN puts rutile above anatase, and hcp Co above bcc.", "The electrons with a U may settle in several states, and this is the lowest that a search found in this cell. The moment on Ce is the spin alone, without the orbital moment, which opposes the spin and is usually larger.", "The formation energy isn't corrected for spin–orbit coupling.", "In our tests on UO₂, CeO₂ and CeF₃, the gap in r²SCAN+U was about 1 to 3 eV too narrow (against the measured gaps in Chen and Kaltsoyannis, J. Phys. Chem. C 126, 11426, 2022; Lukens et al., Chemical Science, 2023; and Itoh et al., Journal of Luminescence, 2009).", "r²SCAN+U can choose the wrong magnetic order, or give one to a crystal that really has none."], "caution": "Some of these results are doubtful; see the notes after them.", "structure": {"cell": {"a": 12.444, "b": 7.642, "c": 6.598, "beta": 93.45}, "sites": [["Ce", "4i", 0.2402, 0, 0.5472], ["Ta", "4e", 0.25, 0.25, 0], ["Ta", "8j", 0.0319, 0.2491, 0.2623], ["O", "4i", 0.0376, 0, 0.2285], ["O", "4i", 0.2318, 0, 0.9254], ["O", "4i", 0.4331, 0, 0.7064], ["O", "8j", 0.0912, 0.2324, 0.5653], ["O", "8j", 0.0918, 0.2819, 0.9515], ["O", "8j", 0.2054, 0.2154, 0.2765]], "relaxed_in": "r²SCAN+U (U = 1 eV on Ce)", "before_relaxation": {"source": "a measured one from the Crystallography Open Database", "space_group": "C2/m", "cell": {"a": 12.415, "b": 7.632, "c": 6.598, "beta": 93.31}, "sites": [["Ce", "4i", 0.2406, 0, 0.5445], ["Ta", "4e", 0.25, 0.25, 0], ["Ta", "8j", 0.0315, 0.2495, 0.2621], ["O", "4i", 0.0384, 0, 0.2321], ["O", "4i", 0.2325, 0, 0.9283], ["O", "4i", 0.4329, 0, 0.7084], ["O", "8j", 0.091, 0.236, 0.5637], ["O", "8j", 0.0919, 0.2797, 0.9499], ["O", "8j", 0.206, 0.2195, 0.2743]]}}, "values": {"formation_energy_eV_per_atom": -3.402, "energy_above_hull_meV_per_atom": 7, "band_gap_eV": 1.07, "gap_is_direct": false, "least_direct_gap_eV": 1.09, "density_g_per_cm3": 8.77, "volume_Å3_per_atom": 12.04, "magnetic_order": "antiferromagnetic", "kind_of_order_is_decided_in_this_method": false, "net_moment_μB_per_formula_unit": 0.0, "band_gap_with_spin_orbit_eV": 1.01, "dimensions_of_bonding": 3, "is_polar": false, "nearest_neighbours_Å": {"Ta–O": 1.92, "Ce–O": 2.45}, "neighbours": {"Ce": "10 O (8 at 2.45 to 2.58 and 2 at 3.05 Å) [1 more O at 3.18 Å]", "Ta1": "6 O (2 at 1.96, 2 at 1.98 and 2 at 1.99 Å) [TaO₆ octahedron, angles 80 to 100°]", "Ta2": "7 O at 1.92 to 2.24 Å [TaO₇ pentagonal bipyramid]", "O1": "2 Ta at 1.92 Å (166° apart)", "O2 and O3": "2 Ta at 1.97 to 1.98 Å (149 to 152° apart) and 1 Ce at 2.50 to 2.56 Å", "O4": "2 Ta at 1.97 and 2.09 Å (108° apart) and 2 Ce at 2.58 and 3.05 Å", "O5": "3 Ta (1 at 1.99, 1 at 2.04 and 1 at 2.24 Å)", "O6": "2 Ta at 1.96 and 2.17 Å (106° apart) and 2 Ce at 2.45 and 2.54 Å"}, "shortest_distances_of_other_pairs_Å": {"Ta–Ta": 3.28, "Ce–Ta": 3.54, "Ce–Ce": 3.88}, "lowest_mixture_of_other_formulas": [{"formula": "CeTa7O19", "space_group": "P-6c2", "share_of_atoms": 0.692, "formation_energy_eV_per_atom": -3.313, "structure_is_from": "the Materials Project"}, {"formula": "CeTaO4", "space_group": "P2_1/c", "share_of_atoms": 0.308, "formation_energy_eV_per_atom": -3.61, "structure_is_from": "the Materials Project"}], "energy_above_that_mixture_meV_per_atom": 2}, "measured": ["Measured at an unlisted temperature: a = 12.415 Å, b = 7.632 Å, c = 6.598 Å and β = 93.31° (Schaffrath and Gruehn, Zeitschrift für anorganische und allgemeine Chemie 565, 67, 1988; COD 1540894). The relaxed volume is 0.3% larger. In the measured cell, the relaxed fractional coordinates put every atom within 0.04 Å of its measured place.", "Measured: volume 12.00 Å³/atom (diffraction)."], "notes_on_the_results": {"notes": ["The lowest orders that were compared lie within 1 meV per magnetic atom of each other, so in this method the crystal would order only below about 10 K, if at all, unless other pairs of spins couple more strongly.", "Through its 10 O, Ce shares faces with 2 Ce and 2 Ta, edges with 4 Ta, and corners with 6 Ta. Through its 6 O, Ta1 shares edges with 2 Ce and 2 Ta, and corners with 2 Ce and 4 Ta (Ta–O–Ta 143 to 149°). Through its 7 O, Ta2 shares a face with 1 Ce, edges with 1 Ce and 3 Ta, and corners with 2 Ce and 3 Ta.", "The crystal lies 7 meV per atom above another structure of this formula, one built by analogy with a form of NdTa₃O₉, in space group P2_1/m. That structure has a formation energy of −3.409 eV per atom and 13.0 Å³ per atom, and is listed with 26 atoms in its primitive cell. On its own mesh of k-points, that structure's gap is 1.3 eV in r²SCAN+U (a full calculation may find another magnetic order, and a gap that differs by about 1 eV).", "The relaxed crystal is itself among the listed phases, one from the Materials Project, and the Materials Project or the COD lists a sample in its space group.", "The magnetic order is undecided, since the lowest states are too close to rank with confidence.", "The gap depends on the order: in r²SCAN+U and on the same k-points, another state, with a net moment of 1.0 μB per formula unit, has a gap that is 0.09 eV narrower.", "Occupations of the f shells' natural orbitals, out of 1 for each spin, with U = 1 eV on Ce: Ce, majority 0.99, 0.03, 0.02 × 2, 0.01 × 3 and minority 0.03, 0.02 × 2, 0.01 × 4.", "The band gap is indirect, from Γ to the zone-boundary point k = (1, 0, −0.5). The least direct gap lies at the zone-boundary point k = (1, 0, −0.5). Here k is in the reciprocal axes of the conventional cell."]}, "run_times": {"relaxation_and_ground_state": ["The learned potential PET-MAD, first guess at the structure, which DFT may not use (26 atoms): 24 s on 4 vCPUs (AMD EPYC).", "r²SCAN+U single point, 7 runs (26 atoms): from 17 s (30 k-points, light settings) to 77 s (30 k-points, spin-polarised) on 4 vCPUs (AMD EPYC), summing to 4.9 min.", "r²SCAN+U single point, 15 runs (spin-polarised): from 11 s (26 atoms, 36 k-points, light settings) to 82 s (26 atoms, 120 k-points) on 16 vCPUs (AMD EPYC), summing to 8.0 min.", "r²SCAN+U search for the lowest filling of the orbitals, 2 runs (26 atoms, 9 k-points, spin-polarised, light settings): 31 s to 2.3 min each on 4 vCPUs (AMD EPYC).", "r²SCAN+U relaxation (26 atoms, 72 k-points, spin-polarised, 9 steps): 3.4 min on 16 vCPUs (AMD EPYC).", "r²SCAN+U single point with band energies, 4 runs (26 atoms, spin-polarised): from 29 s (24 k-points, bands at 11 k-points) to 1.7 min (120 k-points, bands at 76 k-points) on 16 vCPUs (AMD EPYC), summing to 4.8 min.", "r²SCAN+U+SOC single point with band energies (26 atoms, 24 k-points, bands at 11 k-points): 2.1 min on 16 vCPUs (AMD EPYC).", "Together these used 5.4 vCPU-hours."]}}